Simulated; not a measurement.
{"formula": "BaAuSbSe3", "space_group": "P2_1/m", "property": "Mössbauer parameters", "of": {"nucleus": "121Sb"}, "method": {"name": "r²SCAN+rVV10", "program": "dft", "known_error": "In our tests its isomer shifts missed 16 measured ones by 0.5 mm/s on average, and its quadrupole couplings missed 83 measured ones of various elements, three of them Sb's, by 10% in the median."}, "notes": ["The parameters are for atoms at rest. Velocities are for the γ ray of 37.13 keV. The coupling is eQVzz, for the ground level's tabulated quadrupole moment Q of −543 mb (Stone, IAEA, INDC(NDS)-0833, 2021).", "The isomer shift is against InSb, from the density at the nucleus by a straight line that is fitted to the measured shifts of 16 sites. In our tests that line put InSb itself at +0.47 mm/s, and not at zero. How well it ranks similar crystals hasn't been tested.", "Spin–orbit coupling is left out, which can move the gradients at and beside Au and Sb. In our tests it moved some heavy elements' by next to nothing, and Bi's in Bi₂Se₃ by over half.", "The remaining notes are on the crystal's structure and ground state.", "Without spin–orbit coupling, a narrow gap in r²SCAN+rVV10 of a compound of Sb, Te, Hg or Tl can be too wide as well as too narrow.", "With spin–orbit coupling a gap in r²SCAN+rVV10 is usually too narrow, so it needn't be nearer the real one than the gap without."], "caution": "The crystal's structure or ground state is in some doubt; see the notes after the results.", "structure": {"cell": {"a": 8.507, "b": 4.247, "c": 9.461, "beta": 104.84}, "sites": [["Ba", "2e", 0.1979, 0.25, 0.2574], ["Au", "2e", 0.0894, 0.25, 0.5828], ["Sb", "2e", 0.675, 0.25, 0.1473], ["Se", "2e", 0.1037, 0.25, 0.8773], ["Se", "2e", 0.5562, 0.25, 0.8463], ["Se", "2e", 0.7366, 0.25, 0.4699]], "relaxed_in": "r²SCAN+rVV10", "starting_structure": "a calculated one from the Alexandria database"}, "values": {"sites": {"Sb": {"isomer_shift_mm_per_s": -8.31, "quadrupole_coupling_mm_per_s": 2.61, "Vzz_1e21_V_per_m2": -5.95, "asymmetry": 0.28, "Vzz_axis": "towards a neighbouring Se"}}}, "ground_state": {"method": "r²SCAN+rVV10", "program": "dft", "energy_above_hull_meV_per_atom": 116, "magnetic_order": "none"}, "notes_on_the_results": {"notes": ["By Löwdin's projections, Sb's valence shell holds 1.94 s and 2.36 p electrons, of which the p orbital along the axis of Vzz holds 0.81 electrons, and the two across it 0.77 each on average. These counts move charge from anions to cations, so they compare only between sites with like neighbours, and to about 0.03 electron. In our tests an imbalance of under 0.2 electron followed the gradient poorly. In a few test crystals an s electron was worth about −19 mm/s of shift, and a p electron +1.", "The remaining notes are on the crystal's structure and ground state.", "Started from a learned potential's guess instead, DFT relaxes the crystal into another form, with space group P2_1/m and 27.21 Å³ per atom, which is 40 meV per atom lower, and which the energy above the hull doesn't count."]}, "run_times": {"this_property": ["r²SCAN+rVV10 single point with electric field gradients (12 atoms, 120 k-points): 15 s on 16 vCPUs (AMD EPYC).", "r²SCAN+rVV10 single point (12 atoms, 120 k-points): 16 s on 16 vCPUs (AMD EPYC).", "Together these used 8.3 vCPU-minutes."]}}